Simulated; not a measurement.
{"material": "Ir(001) on Zr-ended Zr₂SnC(0001) (211 MAX structure)", "family": "metal films on ceramics with which they would react", "design": {"metal": "Ir(001)", "substrate": "Zr2SnC(0001):Zr"}, "interface": "Ir(001) on Zr-ended Zr₂SnC(0001) (211 MAX structure)", "metal_structure": "fcc", "model": "A clean film on a clean face, at 0 K. It is strained to a common cell with at least six of its atoms to a layer, and never to a smaller one or a multiple of that, even where the two lattices match, so it usually meets the face at many different sites. The work of adhesion is the work to part them, or twice the metal's surface energy if that is less. The contact angle follows from it by the Young–Dupré equation.", "method": "r²SCAN+rVV10 with PAW at 450 eV, in the DFT code. The learned potential PET-MAD searched for the face's reconstruction and the film's placing, and DFT relaxed the lowest that it found, with the ceramic's lower half held and the film's outer layers rigid. There is no dipole correction. Each material's crystal and surface energy, and an insulator's band edges, were calculated once beforehand, and aren't among this design's timed runs.", "check_against_measurements": {"summary": "This method failed its check. On 45 pairs that would react, changes in the work of adhesion were 1.3 J/m² from those of liquid drops, mostly read at second hand, where 0.45 was allowed and predicting none gives 0.94. Under half of the large changes had the right sign. The drops' works were divided by 0.78, for temperature. A real drop lies on the products of its reaction, while this film lies on the unreacted crystal. The angle was not scored, and the height and any barrier are unchecked.", "properties": {}}, "warnings": ["This face's ending names its highest atoms, or an ionic crystal's highest cation, which needn't make up its whole outer plane."], "caution": "Some of these results are doubtful; see the notes after them.", "work_of_adhesion_J_per_m2": 6.01, "work_to_part_J_per_m2": 6.01, "work_to_part_before_sides_relax_J_per_m2": 6.19, "work_to_part_by_PET_MAD_J_per_m2": 5.15, "given_back_as_sides_relax_J_per_m2": {"film": 0.1, "ceramic": 0.09}, "contact_angle_degrees": 46, "metal_surface_energy_J_per_m2": 3.55, "ceramic_surface_energy_mean_of_both_faces_J_per_m2": 2.14, "first_layer_above_highest_ceramic_atom_angstrom": 2.35, "first_layer_to_nearest_ceramic_atom": {"Ir–Sn": {"least_angstrom": 7.41, "mean_angstrom": 7.44, "film_atoms": 16, "film_atoms_near_the_least": 16, "near_means_within_angstrom": 0.35}, "Ir–Zr": {"least_angstrom": 2.57, "mean_angstrom": 2.72, "film_atoms": 16, "film_atoms_near_the_least": 16, "near_means_within_angstrom": 0.35}, "Ir–C": {"least_angstrom": 3.66, "mean_angstrom": 3.88, "film_atoms": 16, "film_atoms_near_the_least": 13, "near_means_within_angstrom": 0.35}}, "in_the_top_angstrom_of_a_cell_of_the_bare_face": "1 Zr", "area_angstrom2": 107.9, "film_principal_strains": [-0.0266, -0.0575], "angle_as_laid_between_film_shortest_in_plane_bond_and_face_shortest_repeat_degrees": 4.0, "k_mesh": [5, 2, 1], "crystals": ["Zr₂SnC is indexed in P63/mmc, with a = 3.366 Å, c = 14.620 Å, as DFT relaxed it. It started from the Materials Project's entry mp-4613, which PET-MAD relaxed first."], "structure_relaxed_by_PET_MAD": {"cell_angstrom": [[-5.048, 2.915, 0.0], [-6.731, -17.488, 0.0], [0.0, 0.0, 31.702]], "elements": ["Sn", "Sn", "Sn", "Sn", "Sn", "Sn", "Sn", "Sn", "Sn", "Sn", "Sn", "Zr", "Zr", "Zr", "Zr", "Zr", "Zr", "Zr", "Zr", "Zr", "Zr", "Zr", "C", "C", "C", "C", "C", "C", "C", "C", "C", "C", "C", "Zr", "Zr", "Zr", "Zr", "Zr", "Zr", "Zr", "Zr", "Zr", "Zr", "Zr", "Sn", "Sn", "Sn", "Sn", "Sn", "Sn", "Sn", "Sn", "Sn", "Sn", "Sn", "Zr", "Zr", "Zr", "Zr", "Zr", "Zr", "Zr", "Zr", "Zr", "Zr", "Zr", "C", "C", "C", "C", "C", "C", "C", "C", "C", "C", "C", "Zr", "Zr", "Zr", "Zr", "Zr", "Zr", "Zr", "Zr", "Zr", "Zr", "Zr", "Ir", "Ir", "Ir", "Ir", "Ir", "Ir", "Ir", "Ir", "Ir", "Ir", "Ir", "Ir", "Ir", "Ir", "Ir", "Ir", "Ir", "Ir", "Ir", "Ir", "Ir", "Ir", "Ir", "Ir", "Ir", "Ir", "Ir", "Ir", "Ir", "Ir", "Ir", "Ir", "Ir", "Ir", "Ir", "Ir", "Ir", "Ir", "Ir", "Ir", "Ir", "Ir", "Ir", "Ir", "Ir", "Ir", "Ir", "Ir", "Ir", "Ir", "Ir", "Ir", "Ir", "Ir", "Ir", "Ir", "Ir", "Ir", "Ir", "Ir", "Ir", "Ir", "Ir", "Ir"], "positions_angstrom": [[-6.731, -15.543, 5.5], [-5.049, -12.629, 5.5], [-8.414, -12.629, 5.5], [-8.414, -6.799, 5.5], [-6.731, -9.714, 5.5], [-6.731, -3.885, 5.5], [-5.049, -6.799, 5.5], [-5.049, -0.97, 5.5], [-3.366, -3.885, 5.5], [-10.097, -15.543, 5.5], [-1.683, -0.97, 5.5], [-10.096, -13.602, 8.073], [-8.414, -10.687, 8.073], [-6.731, -13.602, 8.073], [-6.731, -7.773, 8.073], [-5.048, -10.687, 8.073], [-5.048, -4.858, 8.073], [-3.365, -7.773, 8.073], [-3.365, -1.944, 8.073], [-6.731, -1.944, 8.073], [-1.683, 0.971, 8.073], [-5.048, 0.971, 8.073], [-8.414, -14.573, 9.316], [-6.731, -11.658, 9.316], [-10.097, -11.658, 9.316], [-5.048, -8.744, 9.316], [-8.414, -8.744, 9.316], [-3.366, -5.829, 9.316], [-6.731, -5.829, 9.316], [-1.683, -2.914, 9.316], [-5.048, -2.914, 9.316], [-0.0, 0.0, 9.316], [-3.366, 0.0, 9.316], [-6.731, -15.545, 10.563], [-5.048, -12.63, 10.563], [-8.414, -12.63, 10.563], [-8.414, -6.801, 10.563], [-6.731, -9.715, 10.563], [-6.731, -3.886, 10.563], [-5.048, -6.801, 10.563], [-5.048, -0.972, 10.563], [-3.366, -3.886, 10.563], [-3.366, 1.943, 10.563], [-1.683, -0.972, 10.563], [-10.09, -13.602, 12.977], [-8.384, -10.709, 12.985], [-6.722, -13.614, 12.981], [-6.714, -7.783, 13.005], [-5.013, -10.705, 12.993], [-5.046, -4.87, 13.009], [-3.363, -7.782, 13.012], [-3.377, -1.942, 12.992], [-6.733, -1.949, 13.0], [-1.672, 0.975, 12.976], [-5.052, 0.972, 12.983], [-6.718, -15.555, 15.413], [-5.021, -12.677, 15.42], [-8.407, -12.664, 15.417], [-8.393, -6.819, 15.46], [-6.688, -9.756, 15.436], [-6.74, -3.858, 15.47], [-5.052, -6.794, 15.474], [-5.08, -0.926, 15.43], [-3.378, -3.843, 15.449], [-3.36, 1.96, 15.406], [-1.711, -0.931, 15.413], [-8.422, -14.594, 16.607], [-6.692, -11.73, 16.623], [-10.085, -11.697, 16.634], [-5.034, -8.792, 16.681], [-8.383, -8.828, 16.626], [-3.364, -5.799, 16.646], [-6.726, -5.815, 16.711], [-1.718, -2.826, 16.631], [-5.068, -2.855, 16.62], [-5.046, 2.925, 16.58], [-3.375, 0.058, 16.615], [-10.105, -13.643, 18.004], [-8.359, -10.818, 17.939], [-6.765, -13.692, 17.951], [-6.762, -7.814, 17.976], [-5.0, -10.803, 17.977], [-4.997, -4.764, 17.976], [-3.398, -7.751, 17.976], [-3.443, -1.827, 17.985], [-6.734, -1.812, 18.008], [-1.632, 0.967, 17.981], [-5.056, 1.029, 17.923], [-8.408, -7.472, 20.224], [-5.735, -7.685, 20.394], [-8.188, -4.974, 20.53], [-8.634, -10.013, 20.407], [-6.033, -10.217, 20.346], [-8.81, -12.589, 20.232], [-11.233, -9.84, 20.352], [-11.667, -14.977, 20.262], [-9.045, -15.153, 20.292], [-11.467, -12.434, 20.254], [-11.872, -17.599, 20.32], [-9.248, -17.742, 20.282], [-12.061, -20.135, 20.247], [-14.485, -17.402, 20.344], [-12.318, -22.661, 20.466], [-14.753, -19.958, 20.264], [-9.631, -6.165, 22.322], [-6.987, -6.35, 22.357], [-4.355, -6.515, 22.37], [-9.846, -8.678, 22.327], [-7.219, -8.861, 22.304], [-10.054, -11.254, 22.235], [-7.424, -11.422, 22.299], [-12.872, -13.617, 22.271], [-10.258, -13.797, 22.289], [-7.638, -13.978, 22.238], [-13.081, -16.179, 22.233], [-10.45, -16.355, 22.214], [-13.281, -18.743, 22.296], [-10.663, -18.922, 22.296], [-13.494, -21.255, 22.32], [-10.855, -21.461, 22.285], [-8.408, -7.517, 24.285], [-5.779, -7.699, 24.285], [-8.198, -4.967, 24.285], [-8.619, -10.067, 24.285], [-5.989, -10.249, 24.285], [-8.829, -12.618, 24.285], [-11.248, -9.885, 24.285], [-11.669, -14.986, 24.285], [-9.039, -15.168, 24.285], [-11.458, -12.435, 24.285], [-11.879, -17.536, 24.285], [-9.25, -17.718, 24.285], [-12.089, -20.086, 24.285], [-14.508, -17.354, 24.285], [-12.3, -22.636, 24.285], [-14.719, -19.904, 24.285], [-9.618, -6.151, 26.202], [-6.988, -6.333, 26.202], [-4.359, -6.515, 26.202], [-9.828, -8.701, 26.202], [-7.199, -8.883, 26.202], [-10.038, -11.251, 26.202], [-7.409, -11.433, 26.202], [-12.878, -13.619, 26.202], [-10.249, -13.802, 26.202], [-7.62, -13.984, 26.202], [-13.088, -16.17, 26.202], [-10.459, -16.352, 26.202], [-13.299, -18.72, 26.202], [-10.67, -18.902, 26.202], [-13.509, -21.27, 26.202], [-10.88, -21.452, 26.202]]}, "structure_relaxed_by_DFT": {"cell_angstrom": [[-5.048, 2.915, 0.0], [-6.731, -17.488, 0.0], [0.0, 0.0, 31.702]], "elements": ["Sn", "Sn", "Sn", "Sn", "Sn", "Sn", "Sn", "Sn", "Sn", "Sn", "Sn", "Zr", "Zr", "Zr", "Zr", "Zr", "Zr", "Zr", "Zr", "Zr", "Zr", "Zr", "C", "C", "C", "C", "C", "C", "C", "C", "C", "C", "C", "Zr", "Zr", "Zr", "Zr", "Zr", "Zr", "Zr", "Zr", "Zr", "Zr", "Zr", "Sn", "Sn", "Sn", "Sn", "Sn", "Sn", "Sn", "Sn", "Sn", "Sn", "Sn", "Zr", "Zr", "Zr", "Zr", "Zr", "Zr", "Zr", "Zr", "Zr", "Zr", "Zr", "C", "C", "C", "C", "C", "C", "C", "C", "C", "C", "C", "Zr", "Zr", "Zr", "Zr", "Zr", "Zr", "Zr", "Zr", "Zr", "Zr", "Zr", "Ir", "Ir", "Ir", "Ir", "Ir", "Ir", "Ir", "Ir", "Ir", "Ir", "Ir", "Ir", "Ir", "Ir", "Ir", "Ir", "Ir", "Ir", "Ir", "Ir", "Ir", "Ir", "Ir", "Ir", "Ir", "Ir", "Ir", "Ir", "Ir", "Ir", "Ir", "Ir", "Ir", "Ir", "Ir", "Ir", "Ir", "Ir", "Ir", "Ir", "Ir", "Ir", "Ir", "Ir", "Ir", "Ir", "Ir", "Ir", "Ir", "Ir", "Ir", "Ir", "Ir", "Ir", "Ir", "Ir", "Ir", "Ir", "Ir", "Ir", "Ir", "Ir", "Ir", "Ir"], "positions_angstrom": [[-6.731, -15.543, 5.5], [-5.049, -12.629, 5.5], [-8.414, -12.629, 5.5], [-8.414, -6.799, 5.5], [-6.731, -9.714, 5.5], [-6.731, -3.885, 5.5], [-5.049, -6.799, 5.5], [-5.049, -0.97, 5.5], [-3.366, -3.885, 5.5], [-10.097, -15.543, 5.5], [-1.683, -0.97, 5.5], [-10.096, -13.602, 8.073], [-8.414, -10.687, 8.073], [-6.731, -13.602, 8.073], [-6.731, -7.773, 8.073], [-5.048, -10.687, 8.073], [-5.048, -4.858, 8.073], [-3.365, -7.773, 8.073], [-3.365, -1.944, 8.073], [-6.731, -1.944, 8.073], [-1.683, 0.971, 8.073], [-5.048, 0.971, 8.073], [-8.414, -14.573, 9.316], [-6.731, -11.658, 9.316], [-10.097, -11.658, 9.316], [-5.048, -8.744, 9.316], [-8.414, -8.744, 9.316], [-3.366, -5.829, 9.316], [-6.731, -5.829, 9.316], [-1.683, -2.914, 9.316], [-5.048, -2.914, 9.316], [-0.0, 0.0, 9.316], [-3.366, 0.0, 9.316], [-6.731, -15.545, 10.563], [-5.048, -12.63, 10.563], [-8.414, -12.63, 10.563], [-8.414, -6.801, 10.563], [-6.731, -9.715, 10.563], [-6.731, -3.886, 10.563], [-5.048, -6.801, 10.563], [-5.048, -0.972, 10.563], [-3.366, -3.886, 10.563], [-3.366, 1.943, 10.563], [-1.683, -0.972, 10.563], [-10.095, -13.598, 12.961], [-8.396, -10.698, 12.973], [-6.725, -13.602, 12.966], [-6.722, -7.782, 12.993], [-5.024, -10.701, 12.983], [-5.058, -4.866, 12.997], [-3.37, -7.779, 13.0], [-3.39, -1.936, 12.977], [-6.749, -1.946, 12.987], [-1.684, 0.979, 12.962], [-5.064, 0.982, 12.969], [-6.724, -15.558, 15.363], [-5.025, -12.685, 15.382], [-8.412, -12.667, 15.366], [-8.394, -6.823, 15.413], [-6.69, -9.76, 15.394], [-6.741, -3.866, 15.432], [-5.053, -6.802, 15.432], [-5.083, -0.936, 15.386], [-3.38, -3.85, 15.408], [-3.366, 1.95, 15.365], [-1.716, -0.946, 15.372], [-8.426, -14.595, 16.588], [-6.695, -11.734, 16.607], [-10.089, -11.702, 16.621], [-5.04, -8.803, 16.664], [-8.385, -8.83, 16.615], [-3.362, -5.802, 16.64], [-6.725, -5.832, 16.692], [-1.718, -2.837, 16.621], [-5.07, -2.86, 16.617], [-5.047, 2.931, 16.568], [-3.377, 0.058, 16.6], [-10.107, -13.642, 17.955], [-8.359, -10.821, 17.895], [-6.773, -13.694, 17.906], [-6.76, -7.836, 17.933], [-4.998, -10.815, 17.936], [-4.999, -4.786, 17.928], [-3.394, -7.771, 17.924], [-3.441, -1.833, 17.936], [-6.733, -1.823, 17.96], [-1.633, 0.967, 17.929], [-5.062, 1.026, 17.882], [-8.414, -7.465, 20.254], [-5.751, -7.675, 20.37], [-8.188, -4.962, 20.478], [-8.636, -10.008, 20.374], [-6.027, -10.199, 20.315], [-8.822, -12.58, 20.225], [-11.24, -9.836, 20.328], [-11.669, -14.974, 20.258], [-9.05, -15.148, 20.259], [-11.464, -12.416, 20.226], [-11.872, -17.575, 20.297], [-9.248, -17.733, 20.262], [-12.073, -20.123, 20.26], [-14.489, -17.392, 20.308], [-12.315, -22.645, 20.432], [-14.737, -19.937, 20.29], [-9.634, -6.149, 22.3], [-6.988, -6.336, 22.328], [-4.355, -6.506, 22.332], [-9.846, -8.669, 22.3], [-7.222, -8.854, 22.292], [-10.053, -11.238, 22.221], [-7.42, -11.411, 22.266], [-12.867, -13.608, 22.25], [-10.258, -13.785, 22.267], [-7.642, -13.968, 22.226], [-13.085, -16.169, 22.213], [-10.445, -16.345, 22.202], [-13.275, -18.729, 22.286], [-10.661, -18.909, 22.271], [-13.494, -21.252, 22.299], [-10.852, -21.45, 22.276], [-8.409, -7.507, 24.287], [-5.78, -7.689, 24.287], [-8.198, -4.957, 24.287], [-8.619, -10.058, 24.287], [-5.99, -10.24, 24.287], [-8.83, -12.608, 24.287], [-11.248, -9.875, 24.287], [-11.669, -14.976, 24.287], [-9.04, -15.158, 24.287], [-11.459, -12.426, 24.287], [-11.88, -17.526, 24.287], [-9.25, -17.708, 24.287], [-12.09, -20.077, 24.287], [-14.509, -17.344, 24.287], [-12.3, -22.627, 24.287], [-14.719, -19.894, 24.287], [-9.618, -6.141, 26.204], [-6.989, -6.323, 26.204], [-4.36, -6.505, 26.204], [-9.829, -8.691, 26.204], [-7.199, -8.874, 26.204], [-10.039, -11.242, 26.204], [-7.41, -11.424, 26.204], [-12.879, -13.61, 26.204], [-10.249, -13.792, 26.204], [-7.62, -13.974, 26.204], [-13.089, -16.16, 26.204], [-10.46, -16.342, 26.204], [-13.299, -18.71, 26.204], [-10.67, -18.892, 26.204], [-13.51, -21.261, 26.204], [-10.88, -21.443, 26.204]]}, "notes_on_the_results": {"known_limit": "The work to part is the strained film's, while the metal's surface energy is the unstrained one. The contact angle, the cap on the work of adhesion and any interface energy therefore mix the two, and may be biased where the strain changes the film's area by over 5%, as it does in this cell. The size of that bias wasn't calculated. ", "warnings": ["The ceramic itself would cleave for less than the work of adhesion, at 4.29 J/m².", "By PET-MAD's energies of known phases, these two would react, by 0.32 eV an atom. This is their contact before any new phase has grown."]}, "run_times": ["search of a film's placings with PET-MAD (152 atoms): 76 s on 16 vCPUs (Intel Xeon).", "r²SCAN+rVV10 relaxation of a slab, 5 runs (64 to 152 atoms): 78 to 1,764 s each on 16 vCPUs (AMD EPYC, Intel Xeon)."]}